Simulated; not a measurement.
{"formula": "La2YSb2", "space_group": "P4/mbm", "property": "magnetic moments under pressure", "method": {"name": "r²SCAN+rVV10, from cells of slightly less and more volume with the shape and atoms relaxed, at 0 K", "program": "dft", "known_error": "In our tests of r²SCAN on three strongly magnetic metals, the net moment's fall with pressure was within 12% of the measured one in two of them, but three times too small in YFe₂, and in 29 crystals whose d ln m/d ln V was 1 or more, another meta-GGA found no magnetic order in half, and typically differed by a factor of two in the rest."}, "notes": ["The values leave out spin–orbit coupling."], "caution": "The crystal's structure or ground state is in some doubt; see the notes after the results.", "values": {"log_moment_slope_with_log_volume": 2.37, "hydrostatic_bulk_modulus_GPa": 60.9}, "structure": {"cell": {"a": 8.433, "c": 4.427}, "sites": [["La", "4g", 0.1511, 0.6511, 0], ["Y", "2b", 0, 0, 0.5], ["Sb", "4h", 0.346, 0.846, 0.5]], "relaxed_in": "r²SCAN+rVV10", "starting_structure": "a calculated one from the Open Quantum Materials Database"}, "ground_state": {"method": "r²SCAN+rVV10", "program": "dft", "energy_above_hull_meV_per_atom": 4, "magnetic_order": "ferromagnetic"}, "notes_on_the_results": {"notes": ["With 2% less and more volume (steps of 0.02 in ln V), and the shape and atoms relaxed, in the same magnetic order, the pressure changes by +1.27 and −1.17 GPa, which is a bulk modulus of 60.9 GPa. Each 1% of volume changes a by 0.33% and c by 0.34%.", "The integral of the spin density's size, which is 0.17 μB per atom, changes by −4.66% when squeezed and by +4.80% when stretched, so d ln m/d ln V is 2.37. The net moment changes by −0.036 and +0.037 μB per formula unit.", "The remaining notes are on the crystal's structure and ground state.", "DFT often gives a metal weak moments that the real one lacks, so this one's may not be real."]}, "run_times": {"this_property": ["r²SCAN+rVV10 relaxation in a fixed cell, 5 runs (10 atoms, 300 k-points, spin-polarised): from 21 s (1 step) to 44 s (3 steps) on 16 vCPUs (AMD EPYC), summing to 2.7 min."]}}